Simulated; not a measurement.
{"formula": "MgO", "space_group": "Fm-3m", "property": "sound speeds, the Debye temperature, and rough estimates of the thermal conductivity", "method": {"name": "Christoffel's equation for sound, starting from the crystal as relaxed in PBE+D3", "program": "dft", "run_in": "PBE+D3", "by_quantity": ["Debye temperature, longitudinal speed of sound, transverse speed of sound: PBE+D3, from the elastic constants"], "in_general": "The elastic constants, from strained cells in the ground state's own method, give the speeds and the Debye temperature. Cahill's model gives the conductivity of a glass, and Slack's formula a rough one for the crystal, with no scattering calculated and the anharmonicity guessed from Poisson's ratio. In our test on 51 measured crystals, with r²SCAN's elastic constants, Slack's was typically off by a factor of 2.6, either way. The ground state's own program gives the stresses. Our own scripts fit the elastic constants to them, and apply the published formulas."}, "values": {"longitudinal_sound_speed_of_a_polycrystal_in_km/s": 9.61, "shear_sound_speed_of_a_polycrystal_in_km/s": 6.0, "Debye_mean_of_the_sound_speeds_in_km/s": 6.59, "highest_sound_speed_in_any_direction_in_km/s": 9.93, "lowest_sound_speed_in_any_direction_in_km/s": 5.46, "acoustic_impedance_of_a_polycrystal_in_MRayl": 34.5, "Debye_temperature_from_the_elastic_constants_in_K": 933, "least_lattice_thermal_conductivity_at_300_K_by_Cahill's_model_in_W/(m_K)": 1.72, "lattice_thermal_conductivity_at_300_K_by_Slack's_formula_in_W/(m_K)": 162.5}, "structure": {"cell": {"a": 4.208}, "sites": [["Mg", "4a", 0, 0, 0], ["O", "4b", 0.5, 0.5, 0.5]], "relaxed_in": "PBE+D3", "starting_structure": "a measured one from the Crystallography Open Database"}, "notes_on_the_results": {"notes": ["Sound, from the elastic constants by the DFT code's PBE+D3: in a polycrystal 9.61 km/s lengthwise and 6.00 in shear, from a bulk modulus of 159 GPa, a shear modulus of 129 GPa and a density of 3.59 g/cm³. Its acoustic impedance is 34.5 MRayl.", "The three waves' speeds in km/s are 9.18, 6.38 and 6.38 along a. Over all directions they range from 5.46 to 9.93.", "Debye temperature: 933 K, from a mean speed of 6.59 km/s, which is over the single crystal's directions and weights the slowest waves most.", "Cahill's model gives 1.72 W/(m K) at 300 K for the conductivity that its lattice would have as a glass, which is roughly the least that it could have.", "Slack's formula gives 160 W/(m K) at 300 K, for 2 atoms in the primitive cell and a Grüneisen parameter of 1.22, which is only guessed from Poisson's ratio, 0.18. No scattering of phonons was calculated."]}, "run_times": {"this_calculation": ["PBE+D3 relaxation in a fixed cell for the elastic constants, 2 runs (2 atoms, 10×10×10 k-mesh, 1 step): 1 to 3 s each on 4 vCPUs (Intel Xeon)."]}}